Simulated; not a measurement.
{"molecule": "RuBr(CO)2", "what": "How bromodicarbonylruthenium ionises, takes up an electron and breaks into ions, in the gas", "formula": "C2BrO2Ru", "ligands": {"CO": "carbonyl"}, "about": "Each species is calculated as one molecule in vacuum, in its lowest form found. Molecules are chosen to fill series, and some have never been made.", "series": ["The ions of MBr(CO)2, in the gas", "The ions of Ru(CO)2X, in the gas", "The ions of RuBrₙ(CO)2, in the gas", "The ions of RuBr(CO)ₙ, in the gas", "Ions by the loss of Br from MBr(CO)2, in the gas", "Ions by the loss of X from Ru(CO)2X, in the gas", "Ions by the loss of Br from RuBr(CO)ₙ, in the gas", "Ions by the loss of CO from MBr(CO)2, in the gas", "Ions by the loss of CO from Ru(CO)2X, in the gas", "Ions by the loss of CO from RuBrₙ(CO)2, in the gas", "Ions by the loss of CO from RuBr(CO)ₙ, in the gas"], "method": {"program": "PySCF 2.15.1, with density fitting. Our own code converges most of its orbitals, by direct minimisation, moves the atoms, and does some of its sums in a faster order.", "structures": "Relaxed in ωB97X-D3(BJ) and def2-TZVP (def2-SVP on C and H past 12 atoms), with core potentials beyond Kr, and with diffuse s and p functions for an anion. Differences of its forces gave the harmonic vibrations. Hirshfeld's charges and spins rest on spherical, spin-restricted Hartree–Fock atoms in their ground configurations, with fractional fillings.", "search": "A neutral's shapes, conformers and spins were searched with the learned potential OrbMol-v2, and then with DFT. Each ion was relaxed in its likely spins, first in def2-SVP, from the neutral's structure, from forms that the potential proposed and, with up to 8 atoms, from stretched and bent ones. It's the lowest form that any start reached, even if its bonds changed. Other isomers weren't searched for, and may lie lower.", "energies": "Differences of single points on those structures, with all electrons and scalar relativity (X2C), in x2c-TZVPPall with diffuse s, p and d functions (on H, x2c-TZVPall with a diffuse s). Each electronic state is the lowest found in ωB97X-D3(BJ), and the other methods start from it. Open shells are unrestricted, and so is a singlet where that was found to lower it. The main method is ωB97M-V, whose VV10 term is added after convergence, and B2GP-PLYP is a double hybrid. Each species has the spin that is lowest in ωB97M-V, unless all three other functionals put another lower. PBE0, and r²SCAN more so, tend to spread a hole or an extra electron too widely, which makes such ions too stable. An anion counts only if it holds its electron, in ωB97M-V and at its own structure, since the energy of one that doesn't depends on the basis.", "CCSD(T)": "On BHandHLYP's determinant of the same state, in x2c-QZVPPall with diffuse s to f functions (on H, x2c-TZVPPall with diffuse s and p). The empty orbitals are cut to the natural ones with fillings over about 10⁻⁴, and MP2 adds the rest. The valence is correlated, with the outer core of groups 1 to 12 and the filled d shell of groups 13 and 14. It isn't extrapolated to a complete basis.", "shared_terms": "Every method's value includes the same spin–orbit shift, from two-component X2C with Boettger's screening, in a split-valence basis, with 30% exact and 70% non-collinear Slater exchange, whose spin part is scaled where a transition metal's spin would otherwise change. In tests that scaling itself lowered a state by up to 0.14 eV (2% of an ionisation energy), and which states had it isn't recorded. The shift can also miss much of a degenerate level's lowering, which matters most in small radicals of heavy metals. Adiabatic values and thresholds are for 0 K, with the same unscaled zero-point energies. Vertical ones have none. An affinity is positive where the anion lies below the neutral.", "neutrals_whose_search_was_refined_in_PBE0-D3(BJ)_in_dft": ["Ru(CO)2", "CO"]}, "checks_against_measurements": ["On 24 measured vertical ionisation energies of transition metals' compounds (d⁰ and d¹⁰ halides and oxides, metallocenes and two carbonyls), ωB97M-V is off by a mean of 0.22 eV (2.3%), which passes the limit of 5% that was set beforehand, as do its trends. It had no case like this one, so this counts as unchecked.", "On 23 measured adiabatic ionisation energies of transition metals' compounds (small oxides, carbonyls, Cp compounds and three monofluorides), ωB97M-V is off by a mean of 0.22 eV (2.9%), which passes the limit of 5% that was set beforehand, as do its trends. It had no case like this one, so this counts as unchecked.", "On 36 measured adiabatic electron affinities of transition metals' compounds (mostly oxides and carbonyls, with only two halides), ωB97M-V is off by a mean of 0.20 eV (9.8%), which passes the limit of 12% that was set beforehand, as do its trends. It had no case like this one, so this counts as unchecked.", "On 14 measured vertical detachment energies (two thirds of them of metal halides' closed-shell anions), ωB97M-V is off by a mean of 0.13 eV (2.7%), but that is too few to judge. It gave no value for 1 more. Its mean signed error is -2.0%, and its largest is 0.22 eV. Its differences between related molecules are 17% off, and 5 of the 5 that are clearly not zero have the right sign. The other methods' mean errors are PBE0-D3(BJ) 11.1% on 14, r²SCAN-D4 15.0% on 14, B2GP-PLYP-D3(BJ) 5.4% on 14, CCSD(T) 1.2% on 14.", "On 16 measured thresholds of dissociative ionisation (of halomethanes, three hydrides and three carbonyls), ωB97M-V is off by a mean of 0.25 eV (2.1%), which passes the limit of 3% that was set beforehand, as do its trends. It had no case like this one, so this counts as unchecked.", "Vertical affinities and the other thresholds have no check of their own."], "check_of_the_search": "120 of these molecules, of up to 25 atoms, were drawn at random and calculated again from other starts, with twice the search. Of 63 main-group ones, 59 kept their ionisation energies and adiabatic affinity within 0.05 eV (about 0.5% of an ionisation energy), and in 1 a value changed by over 0.2 eV or only one search found the ion. Of 57 with a transition metal, 54 kept their ionisation energies and adiabatic affinity within 0.05 eV (about 0.5% of an ionisation energy), and in none a value changed by over 0.2 eV or only one search found the ion.", "check_in_a_second_code": "Psi4 1.11 repeated ωB97M-V's single points for 56 small molecules drawn at random, from its own first guess and with no search for the electronic state. Of 99 adiabatic ionisation energies and affinities, 88 agree within 0.02 eV (about 0.2% of an ionisation energy, or 1% of an affinity), and 9 differ by over 0.1 eV. In 8 of those Psi4's total energies are the higher, as they would be if it stopped in a higher state. The median difference is 0.3 meV. ", "doubts": ["Some of these results are doubtful; see the notes after them."], "ionisation": {"vertical_ionisation_energy": {"eV": {"ωB97M-V": 9.29, "PBE0-D3(BJ)": 9.25, "r²SCAN-D4": 9.23, "B2GP-PLYP-D3(BJ)": 9.34, "CCSD(T)": 9.35}, "agreement": "They agree on its sign, and span 0.12 eV (1% of ωB97M-V's).", "of_which_eV": {"spin–orbit": -0.03}}, "adiabatic_ionisation_energy": {"eV": {"ωB97M-V": 8.58, "PBE0-D3(BJ)": 8.7, "r²SCAN-D4": 8.73, "B2GP-PLYP-D3(BJ)": 8.71, "CCSD(T)": 8.65}, "agreement": "They agree on its sign, and span 0.15 eV (2% of ωB97M-V's).", "of_which_eV": {"zero-point": 0.02, "spin–orbit": 0.0}}, "the_ion's_relaxation_from_the_neutral's_structure_in_ωB97M-V_eV": -0.76, "the_orbital_that_is_emptied_in_ωB97M-V": {"percent_on": {"Br 4p": 52, "Ru 4d": 35, "O 2p": 6, "C 2p": 6}, "rms_radius_Å": 2.0, "without_that_electron_it_is_a": "triplet"}}, "attachment": {"vertical_electron_affinity": {"eV": {"ωB97M-V": 2.38, "PBE0-D3(BJ)": 2.4, "r²SCAN-D4": 2.46, "B2GP-PLYP-D3(BJ)": 2.88, "CCSD(T)": 2.7}, "agreement": "They agree on its sign, and span 0.50 eV (21% of ωB97M-V's).", "of_which_eV": {"spin–orbit": -0.01}}, "adiabatic_electron_affinity": {"eV": {"ωB97M-V": 2.56, "PBE0-D3(BJ)": 2.64, "r²SCAN-D4": 2.73, "B2GP-PLYP-D3(BJ)": 3.16, "CCSD(T)": 2.96}, "agreement": "They agree on its sign, and span 0.60 eV (23% of ωB97M-V's).", "of_which_eV": {"zero-point": 0.0, "spin–orbit": -0.01}}, "anion's_vertical_detachment_energy": {"eV": {"ωB97M-V": 2.81, "PBE0-D3(BJ)": 2.8, "r²SCAN-D4": 2.82, "B2GP-PLYP-D3(BJ)": 3.25, "CCSD(T)": 3.08}, "agreement": "They agree on its sign, and span 0.45 eV (16% of ωB97M-V's).", "of_which_eV": {"spin–orbit": -0.01}}, "the_ion's_relaxation_from_the_neutral's_structure_in_ωB97M-V_eV": -0.18, "the_extra_electron's_orbital_in_the_relaxed_anion_in_ωB97M-V": {"percent_on": {"Ru 4d": 78, "Ru 5s": 18}, "rms_radius_Å": 1.4, "without_that_electron_it_is_a": "doublet"}}, "breaking": {"a_threshold_is": "The least energy that an electron has to bring, for two parts at rest in their lowest forms. An ion can appear later than that, since no barrier or rate of breaking is calculated, and attachment happens only at the molecule's resonances, which aren't calculated either. A negative threshold means that the step gives out energy. To break a bond into neutrals or an ion pair, an electron usually has to excite the molecule first, which can take several eV more than the energy given. Only the breaks that are listed were calculated, and another, such as one within a ligand or the loss of H2 or HX, may need less.", "breaks": [{"parts": [{"species": "Ru(CO)2", "name": "dicarbonylruthenium", "spins": {"Ru(CO)2": "singlet", "Ru(CO)2⁺": "doublet", "Ru(CO)2⁻": "doublet"}, "in_ωB97M-V_eV": {"adiabatic ionisation energy": 7.21, "adiabatic electron affinity": 1.18}}, {"species": "Br", "name": "bromine atom", "spins": {"Br": "doublet", "Br⁺": "triplet", "Br⁻": "singlet"}, "in_ωB97M-V_eV": {"adiabatic ionisation energy": 11.71, "adiabatic electron affinity": 3.23}}], "thresholds": [{"bond dissociation energy at 0 K": "RuBr(CO)2 → Ru(CO)2 + Br", "eV": {"ωB97M-V": 3.42, "PBE0-D3(BJ)": 3.51, "r²SCAN-D4": 3.6, "B2GP-PLYP-D3(BJ)": 3.24, "CCSD(T)": 3.3}, "agreement": "They agree on its sign, and span 0.36 eV (11% of ωB97M-V's).", "of_which_eV": {"zero-point": -0.03, "spin–orbit": -0.14}}, {"dissociative ionisation": "e⁻ + RuBr(CO)2 → Ru(CO)2⁺ + Br + 2 e⁻", "eV": {"ωB97M-V": 10.63, "PBE0-D3(BJ)": 10.96, "r²SCAN-D4": 11.19, "B2GP-PLYP-D3(BJ)": 11.06, "CCSD(T)": 10.94}, "agreement": "They agree on its sign, and span 0.56 eV (5% of ωB97M-V's).", "of_which_eV": {"zero-point": -0.03, "spin–orbit": -0.15}, "dissociation_energy_of_RuBr(CO)2⁺_into_these_in_ωB97M-V_eV": 2.06}, {"dissociative ionisation": "e⁻ + RuBr(CO)2 → Ru(CO)2 + Br⁺ + 2 e⁻", "eV": {"ωB97M-V": 15.13, "PBE0-D3(BJ)": 15.26, "r²SCAN-D4": 15.41, "B2GP-PLYP-D3(BJ)": 14.91, "CCSD(T)": 14.98}, "agreement": "They agree on its sign, and span 0.50 eV (3% of ωB97M-V's).", "of_which_eV": {"zero-point": -0.03, "spin–orbit": -0.19}, "dissociation_energy_of_RuBr(CO)2⁺_into_these_in_ωB97M-V_eV": 6.56}, {"dissociative attachment": "e⁻ + RuBr(CO)2 → Ru(CO)2⁻ + Br", "eV": {"ωB97M-V": 2.25, "PBE0-D3(BJ)": 2.14, "r²SCAN-D4": 2.09, "B2GP-PLYP-D3(BJ)": 1.86, "CCSD(T)": 1.98}, "agreement": "They agree on its sign, and span 0.39 eV (17% of ωB97M-V's).", "of_which_eV": {"zero-point": -0.08, "spin–orbit": -0.15}, "dissociation_energy_of_RuBr(CO)2⁻_into_these_in_ωB97M-V_eV": 4.81}, {"dissociative attachment": "e⁻ + RuBr(CO)2 → Ru(CO)2 + Br⁻", "eV": {"ωB97M-V": 0.19, "PBE0-D3(BJ)": 0.25, "r²SCAN-D4": 0.27, "B2GP-PLYP-D3(BJ)": 0.0, "CCSD(T)": 0.04}, "agreement": "They leave its sign open, as one is within 0.05 eV of zero, and span 0.27 eV (142% of ωB97M-V's).", "of_which_eV": {"zero-point": -0.03, "spin–orbit": 0.02}, "dissociation_energy_of_RuBr(CO)2⁻_into_these_in_ωB97M-V_eV": 2.76}, {"ion pair": "e⁻ + RuBr(CO)2 → Ru(CO)2⁺ + Br⁻ + e⁻", "eV": {"ωB97M-V": 7.4, "PBE0-D3(BJ)": 7.69, "r²SCAN-D4": 7.87, "B2GP-PLYP-D3(BJ)": 7.82, "CCSD(T)": 7.68}, "agreement": "They agree on its sign, and span 0.47 eV (6% of ωB97M-V's).", "of_which_eV": {"zero-point": -0.03, "spin–orbit": 0.01}}]}, {"parts": [{"species": "RuBr(CO)", "name": "bromo(carbonyl)ruthenium", "spins": {"RuBr(CO)": "quartet"}, "notes": ["Its ions weren't calculated here."]}, {"species": "CO", "name": "carbon monoxide", "spins": {"CO": "singlet", "CO⁺": "doublet"}, "in_ωB97M-V_eV": {"adiabatic ionisation energy": 14.21}, "notes": ["No form of CO⁻ was found that holds its electron and lies less than 1 eV above CO, in ωB97X-D3(BJ) and without zero-point energy."]}], "thresholds": [{"bond dissociation energy at 0 K": "RuBr(CO)2 → RuBr(CO) + CO", "eV": {"ωB97M-V": 1.97, "PBE0-D3(BJ)": 2.27, "r²SCAN-D4": 2.56, "B2GP-PLYP-D3(BJ)": 2.36, "CCSD(T)": 2.09}, "agreement": "They agree on its sign, and span 0.59 eV (30% of ωB97M-V's).", "of_which_eV": {"zero-point": -0.12, "spin–orbit": -0.01}}, {"dissociative ionisation": "e⁻ + RuBr(CO)2 → RuBr(CO) + CO⁺ + 2 e⁻", "eV": {"ωB97M-V": 16.19, "PBE0-D3(BJ)": 16.25, "r²SCAN-D4": 16.39, "B2GP-PLYP-D3(BJ)": 16.39, "CCSD(T)": 16.09}, "agreement": "They agree on its sign, and span 0.30 eV (2% of ωB97M-V's).", "of_which_eV": {"zero-point": -0.11, "spin–orbit": -0.01}, "dissociation_energy_of_RuBr(CO)2⁺_into_these_in_ωB97M-V_eV": 7.61}]}], "notes": ["Some or all of the channels that give an ion of RuBr(CO) are missing here, and they may need much less than those given."]}, "structures": [{"species": "RuBr(CO)2", "spin": "doublet", "⟨S²⟩_in_ωB97M-V": 0.75, "spins_relaxed": ["doublet", "quartet"], "starts_relaxed": {"by the learned potential": 22, "by DFT": 10}, "in_ωB97X-D3(BJ)": {"parts": [{"part": "Ru", "count": 1, "Hirshfeld_charge_e": 0.38, "Hirshfeld_spin": 0.99}, {"part": "Br", "count": 1, "distances_Å": {"Ru–Br": 2.403}, "Hirshfeld_charge_e": -0.3, "Hirshfeld_spin": 0.01}, {"part": "CO", "count": 1, "distances_Å": {"Ru–C": 1.824}, "Hirshfeld_charge_e": -0.03, "Hirshfeld_spin": 0.0}, {"part": "CO", "count": 1, "distances_Å": {"Ru–C": 1.877}, "Hirshfeld_charge_e": -0.05, "Hirshfeld_spin": 0.0}], "angles_degrees": {"Br–Ru–C": [111, 162], "C–Ru–C": [87]}, "zero_point_energy_eV": 0.48, "harmonic_wavenumbers_cm⁻¹": "42 65 103 266 415 429 461 492 531 667 2105 2173", "atoms_Å": "Ru 0.000 0.000 0.000; Br 1.545 -0.741 -1.684; C -0.228 1.809 -0.054; O -0.353 2.941 -0.108; C -1.216 -0.004 1.430; O -1.953 -0.023 2.299"}}, {"species": "RuBr(CO)2⁺", "spin": "singlet", "spins_relaxed": ["singlet", "triplet", "quintet"], "electronic_energies_of_other_low_spins_over_this_one_eV": {"triplet": {"ωB97M-V": 0.32, "PBE0-D3(BJ)": 0.32, "r²SCAN-D4": 0.4, "B2GP-PLYP-D3(BJ)": 0.49}}, "starts_relaxed": {"by the learned potential": 40, "by DFT": 15}, "in_ωB97X-D3(BJ)": {"parts": [{"part": "Ru", "count": 1, "Hirshfeld_charge_e": 0.65}, {"part": "Br", "count": 1, "distances_Å": {"Ru–Br": 2.306}, "Hirshfeld_charge_e": 0.02}, {"part": "CO", "count": 2, "distances_Å": {"Ru–C": 1.859}, "Hirshfeld_charge_e": 0.17}], "angles_degrees": {"Br–Ru–C": [96], "C–Ru–C": [89]}, "zero_point_energy_eV": 0.497, "harmonic_wavenumbers_cm⁻¹": "78 87 112 323 405 433 459 484 494 634 2235 2275", "atoms_Å": "Ru 0.000 0.000 0.000; Br 2.136 -0.865 -0.079; C 0.510 1.745 0.385; O 0.875 2.779 0.633; C -0.257 -0.290 1.818; O -0.351 -0.473 2.923"}}, {"species": "RuBr(CO)2⁻", "spin": "singlet", "spins_relaxed": ["singlet", "triplet"], "starts_relaxed": {"by the learned potential": 22, "by DFT": 13}, "in_ωB97X-D3(BJ)": {"parts": [{"part": "Ru", "count": 1, "Hirshfeld_charge_e": 0.02}, {"part": "Br", "count": 1, "distances_Å": {"Ru–Br": 2.476}, "Hirshfeld_charge_e": -0.45}, {"part": "CO", "count": 2, "distances_Å": {"Ru–C": 1.784}, "Hirshfeld_charge_e": -0.28}], "angles_degrees": {"Br–Ru–C": [138, 139], "C–Ru–C": [83]}, "zero_point_energy_eV": 0.477, "harmonic_wavenumbers_cm⁻¹": "30 80 111 219 428 446 518 586 593 733 1930 2022", "atoms_Å": "Ru 0.000 0.000 0.000; Br 1.403 -1.447 -1.439; C -0.396 1.732 0.162; O -0.633 2.871 0.237; C -1.123 -0.161 1.377; O -1.853 -0.303 2.276"}}], "notes_on_the_results": {"doubts": ["ωB97M-V is 0.40 eV from CCSD(T) for the adiabatic electron affinity, so the main value is unsure.", "The doublet of RuBr(CO) lies too close to its quartet to be sure of its spin."]}, "run_times": ["search over shapes, conformers and spins, with the learned potential OrbMol-v2, 2 runs (4 to 6 atoms): 19 to 20 s each on 4 vCPUs (AMD EPYC, Intel Xeon).", "ωB97X-D3(BJ) relaxations of a neutral species, with its vibrations, and its single points in four functionals and with spin–orbit coupling, and its ions at that structure, its Hartree–Fock orbitals and its dipole in small fields, in PySCF (6 atoms): 2,551 s on 8 vCPUs (AMD EPYC).", "CCSD(T) in a quadruple-zeta basis, in PySCF, 13 runs (4 to 6 atoms): 101 to 1,846 s each on 16 vCPUs (AMD EPYC, Intel Xeon).", "search over the ions' shapes, conformers and spins, with the learned potential OrbMol-v2, 2 runs (5 to 6 atoms): 17 to 33 s each on 4 vCPUs (AMD EPYC, Intel Xeon).", "ωB97X-D3(BJ) relaxations of a cation, with its vibrations, and its single points in four functionals and with spin–orbit coupling, in PySCF (6 atoms): 1,445 s on 8 vCPUs (AMD EPYC).", "ωB97X-D3(BJ) relaxations of an anion, with its vibrations, and its single points in four functionals and with spin–orbit coupling, in PySCF (6 atoms): 1,552 s on 8 vCPUs (AMD EPYC).", "ωB97X-D3(BJ) relaxations of a neutral species, with its vibrations, and its single points in four functionals and with spin–orbit coupling, and its ions at that structure, its Hartree–Fock orbitals and its dipole in small fields, in PySCF, 3 runs (1 to 5 atoms): 18 to 616 s each on 4 vCPUs (AMD EPYC).", "ωB97X-D3(BJ) relaxations of a cation, with its vibrations, and its single points in four functionals and with spin–orbit coupling, in PySCF, 3 runs (1 to 5 atoms): 17 to 617 s each on 4 vCPUs (AMD EPYC).", "ωB97X-D3(BJ) relaxations of an anion, with its vibrations, and its single points in four functionals and with spin–orbit coupling, in PySCF, 2 runs (1 to 5 atoms): 22 to 1,019 s each on 4 vCPUs (AMD EPYC).", "CCSD(T) in a quadruple-zeta basis, in PySCF, 5 runs (1 to 2 atoms): 7 to 16 s each on 4 vCPUs (AMD EPYC).", "ωB97X-D3(BJ) relaxations of a neutral species, with its vibrations, and its single points in four functionals and with spin–orbit coupling, in PySCF (4 atoms): 718 s on 4 vCPUs (Intel Xeon).", "ωB97X-D3(BJ) relaxations of an anion, in PySCF (2 atoms): 14 s on 4 vCPUs (AMD EPYC)."]}